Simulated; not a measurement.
{"formula": "La2MgRh4As3", "space_group": "P-4m2", "property": "orbital make-up of the electronic states", "method": {"name": "r²SCAN, with Löwdin's projections of the states", "program": "our DFT code", "known_error": "In our tests on 61 crystals, our DFT code and VASP agreed within 0.05 eV on a centre and 1 point on a share nine times in ten, but another choice of orbitals often changes a share by 10 to 60% of itself, and typically moves a centre by 0.1 eV, or by 0.3 for an early metal's d and 0.7 for a metal's p."}, "notes": ["Our DFT code projects the states on free atoms' orbitals, made orthogonal by Löwdin's method, and our own script averages over energy, so counts and shares are approximate.", "A shell's centre is the mean energy of the middle 80% of its filled states, over all its element's atoms, and its marks are the means around their 10% and 90% points. Its count includes its share of the bonds, so a formally empty shell has one too.", "Energies are from the Fermi level, and states are counted down to −12 eV, or −17 for La 5d, As 4s and As 4p. A shell may have gaps between its marks, so its centre is a mean and needn't be a level. Weight in a distant band can pull a mark far out, and the centre too.", "Densities of states are of both spins, and are converged to about 5%, except beside narrow peaks and in dips. Those at the Fermi level are averaged over about 0.1 eV, so beside a steep edge they take in its tail.", "The rest of the states lies in shells that aren't named, such as most elements' outer s, or in no orbital, as between the atoms. Most metals' empty p shells aren't projected on, so their neighbours' counts and shares take in part of that weight.", "The d shell of La is wide enough to take in part of the neighbours' states, so its weight in the filled states and at the Fermi level can be too high.", "The f shell of La is empty in the free atom, so its count is mixed in from other states, and its weight in the filled states and at the Fermi level depends much on the projection."], "values": {"filled_shells": {"La 5d": {"electrons_per_atom": 2.2, "centre_eV": -2.84, "lower_mark_eV": null, "upper_mark_eV": -0.5}, "La 4f": {"electrons_per_atom": 0.2, "centre_eV": -1.95, "lower_mark_eV": -4.6, "upper_mark_eV": -0.3}, "Rh 4d": {"electrons_per_atom": 8.4, "centre_eV": -2.78, "lower_mark_eV": -4.9, "upper_mark_eV": -1.2}, "As 4s": {"electrons_per_atom": 1.5, "centre_eV": -11.97, "lower_mark_eV": -12.4, "upper_mark_eV": -7.8}, "As 4p": {"electrons_per_atom": 3.6, "centre_eV": -4.28, "lower_mark_eV": -5.9, "upper_mark_eV": -1.0}}, "states_at_the_fermi_level_per_eV_per_atom": 0.43, "mean_states_per_eV_per_atom_in_ranges_from_the_fermi_level": {"−1.5 to 0 eV": 0.53, "−0.3 to 0 eV": 0.36, "0 to 0.3 eV": 0.63, "0 to 1.5 eV": 0.49}, "shares_at_the_fermi_level_percent": {"Rh 4d": 46, "La 5d": 21, "As 4p": 18, "La 4f": 4, "As 4s": 2, "the rest": 10}, "states_at_the_fermi_level_per_eV_per_atom_of_its_element": {"La 5d": 0.45, "La 4f": 0.079, "Rh 4d": 0.49, "As 4s": 0.026, "As 4p": 0.26}}, "structure": {"cell": {"a": 4.149, "c": 10.834}, "sites": [["La", "2g", 0, 0.5, 0.2526], ["Mg", "1a", 0, 0, 0], ["Rh", "1c", 0.5, 0.5, 0.5], ["Rh", "1d", 0, 0, 0.5], ["Rh", "2g", 0, 0.5, 0.8541], ["As", "1b", 0.5, 0.5, 0], ["As", "2g", 0, 0.5, 0.63]], "relaxed_in": "r²SCAN", "starting_structure": "a calculated one from the Alexandria database"}, "ground_state": {"method": "r²SCAN", "program": "our DFT code", "energy_above_hull_meV_per_atom": 41, "magnetic_order": "none"}, "notes_on_the_results": {"notes": ["Part of La 5d lies far down, among the s bands, which pull its lower mark down to −7.8 eV, so that isn't given as a value.", "Within 1.5 eV of the Fermi level the density of states, per eV and atom and averaged over about 0.1 eV, is highest (1.03) at +0.35 eV. It stays above half of that from +0.08 to +0.58 eV. Within 1.5 eV of the Fermi level it is lowest (0.29) at the upper end of that range."]}, "run_times": {"this_property": ["Our DFT code, r²SCAN single point with density of states (10 atoms, 324 k-points, 1,536-point k-mesh for the density of states): 41 s on 16 vCPUs (AMD EPYC)."]}}